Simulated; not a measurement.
{"formula": "Ca2ZnO3", "space_group": "Cmc2_1", "property": "point defect", "of": {"defect": "La on Ca's site"}, "method": {"name": "HSE06 supercell at one k-point, with the atoms held where r²SCAN left them after a search in PBEsol, and corrected for its size", "program": "VASP 6.6.1, with our DFT code for the band gap and the permittivities, and pydefect 0.10.1 for the correction"}, "notes": ["Charges from +1 to −1 were calculated, in a supercell of 72 atoms whose images lie 9.7 Å apart. There, at one mean-value k-point, away from Γ, VASP relaxed eleven defect structures with PBEsol, and then, with r²SCAN, the best at each charge that the defect held. A relaxation stops, often at its first step in the second functional, once it is predicted to gain under 4 meV more in the first or 8 meV in the second, and that gain is counted. One that runs out of steps may have up to 50 meV left. The size correction (after Kumagai and Oba) uses a static permittivity of 7.1 to 13.7 by axis.", "Only the nearest neighbours are listed, so longer bonds may be left out.", "The remaining notes are on the crystal's structure and ground state.", "The gap in r²SCAN is typically 20 to 30% too narrow, by our tests."], "caution": "Some of these results are doubtful; see the notes after them.", "values": {"host_band_gap_eV": 4.07, "stable_charges": [1, 0], "transition_levels": [{"charges": "+1/0", "above_valence_band_eV": 4.0, "below_conduction_band_eV": 0.07, "kind": "shallow donor"}]}, "structure": {"cell": {"a": 11.246, "b": 6.483, "c": 4.83}, "sites": [["Ca", "8b", 0.1601, 0.1772, 0], ["Zn", "4a", 0, 0.3382, 0.4701], ["O", "4a", 0, 0.3683, 0.051], ["O", "8b", 0.1536, 0.1766, 0.5095]], "relaxed_in": "r²SCAN", "starting_structure": "a calculated one from the Alexandria database"}, "ground_state": {"method": "r²SCAN", "program": "our DFT code", "energy_above_hull_meV_per_atom": 100, "magnetic_order": "none"}, "notes_on_the_results": {"notes": ["VASP then ran HSE06 on three of the defect's structures and on the perfect cell, with the atoms held. Those are the states that were stable in r²SCAN or might become so, with any other spin that lay lowest in PBEsol but that neither of the two could hold, and the hybrid hasn't tested any other charge. The valence-band top is the perfect cell's highest level, moved by r²SCAN's step from its k-point to the true top, and the gap of 4.1 eV is HSE06's by our DFT code.", "As the Fermi level rises through the gap, the defect's charge goes from +1 to 0. (+1/0) is shallow: no deeper state of its electron was found, and a hydrogen-like model with a calculated band mass of 0.42 free-electron masses binds it by roughly 0.069 eV. No negative state was found to be stable in the gap (though the crossing (+1/−1) lies only 0.36 eV inside the conduction band).", "Counting from the valence-band top, the study from r²SCAN's energies, in the same gap, has (+1/0) shallow, about 0.069 eV from the conduction-band bottom by a hydrogen-like model.", "At a charge of +1, it has 5 O at 2.23 to 2.47 Å, where Ca had 5 O at 2.20 to 2.46 Å.", "In HSE06 some of the charge is in a band at a charge of 0, so that state is left out.", "Where La has a partly filled d or f shell, its levels are less sure, since its structures and spins come from semilocal functionals, and a hybrid too can misplace such a shell. At a charge of −1 the extra electrons spread widely from each of the search's usual starting structures that settled in PBEsol, whose conduction band lies too low. So four distorted starting structures were relaxed again at a k-point where that band lies 0.98 eV higher. The lowest structure that kept those electrons localised was relaxed in r²SCAN at the usual k-point, but gave no such state there. A DX centre isn't ruled out.", "These further numbers aren't settled. A state at a charge of 0 isn't counted, since some of the charge is in a band. If it is counted, then by HSE06's own states, at +1, 0 and −1, (+1/0) lies 0.12 eV inside the conduction band. The energy of so spread an electron depends on the cell. At its one k-point, the perfect crystal's lowest empty level lies 0.52 eV above the conduction-band bottom, and the electron gains up to 0.12 eV by exchange with itself.", "A shallow level's depth isn't the hybrid's own, since the model takes its mass and permittivity from the study in r²SCAN. HSE06 often makes so wide a gap too narrow, by a few tenths of an eV or, in the widest, by over 2 eV, so levels may lie further from one edge or both than is given, and one just inside the true gap may be missed.", "Another form of this crystal is 2 meV per atom lower, so this one may be unstable to a distortion that this supercell can't hold."], "on_the_method": {"known_error": "Twenty donors' levels were 0.13 eV from measured ones on average, but the eight deeper than 0.1 eV were 0.3 off and the worst 1.2."}}, "run_times": {"this_property": ["Our DFT code, r²SCAN single point (12 atoms, 48 k-points): 9 s on 4 vCPUs (AMD EPYC).", "Our DFT code, HSE06 single point with band energies (12 atoms, 48 k-points, bands at 1 k-point): 50 s on 16 vCPUs (AMD EPYC).", "Our DFT code, r²SCAN single point with band energies (12 atoms, 150 k-points, bands at 4 k-points): 14 s on 4 vCPUs (AMD EPYC).", "Our DFT code, r²SCAN DFPT Γ-point phonons, permittivity and Born charges with their ground state (12 atoms, 48 k-points, further k-points of its own for the field's response): 32 s on 16 vCPUs (AMD EPYC).", "pydefect, finite-size charge corrections, 13 runs: 2 to 3 s each on 4 vCPUs (AMD EPYC), summing to 33 s.", "Its runs, timed or not, include those on the perfect crystal, and the semilocal search for the defect's structures."]}}